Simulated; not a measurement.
{"formula": "CuIrSiS4", "space_group": "Imma", "property": "band gap under pressure", "method": {"name": "r²SCAN, from cells of slightly less and more volume with the shape and atoms relaxed, at 0 K", "program": "dft", "known_error": "In our tests of r²SCAN on nine mostly stiff crystals without moments, the gap's dE/d ln V was on average 1.0 eV from the measured one and its dE/dP 7 meV per GPa, though a soft crystal's error per GPa can be many times that."}, "notes": ["The slopes leave out spin–orbit coupling, which can change them.", "The remaining notes are on the crystal's structure and ground state.", "r²SCAN puts Cu's and Ag's filled d levels too high, so such a compound's gap is typically 0.6 to 1.1 eV too narrow, and can close."], "caution": "Some of these results are doubtful; see the notes after them.", "structure": {"cell": {"a": 6.84, "b": 7.052, "c": 9.648}, "sites": [["Cu", "4e", 0, 0.25, 0.6207], ["Si", "4c", 0.25, 0.25, 0.25], ["Ir", "4a", 0, 0, 0], ["S", "8h", 0, -0.02, 0.7559], ["S", "8i", 0.2284, 0.25, 0.0139]], "relaxed_in": "r²SCAN", "starting_structure": "a guess, made by putting other elements into a known structure and scaling its cell"}, "values": {"gap_slope_with_pressure_meV_per_GPa": 3.3, "gap_slope_with_log_volume_eV": -0.39, "least_direct_gap_slope_with_log_volume_eV": 0.05, "hydrostatic_bulk_modulus_GPa": 118}, "ground_state": {"method": "r²SCAN", "program": "dft", "energy_above_hull_meV_per_atom": 0, "band_gap_eV": 1.4, "band_gap_with_spin_orbit_eV": 1.4, "magnetic_order": "none"}, "notes_on_the_results": {"notes": ["With 2% less and more volume (steps of 0.02 in ln V), and the shape and atoms relaxed, the pressure changes by +2.48 and −2.25 GPa, which is a bulk modulus of 118 GPa. Each 1% of volume changes a by 0.36%, b by 0.31% and c by 0.33%.", "The r²SCAN gap changes by +7 meV when squeezed and by −8 meV when stretched, so dE/d ln V is −0.39 eV and dE/dP is 3.3 meV per GPa.", "The least direct gap changes by −2 meV when squeezed and by 0 meV when stretched, so its dE/d ln V is 0.05 eV and its dE/dP is −0.4 meV per GPa. The two sides differ, so that slope is rough.", "A slope of under 1 eV in the volume is within the method's error, so even its sign is unsure."]}, "run_times": {"this_property": ["r²SCAN relaxation in a fixed cell, 6 runs (14 atoms, 192 k-points): from 9 s (3 steps) to 14 s (4 steps) on 16 vCPUs (AMD EPYC), summing to 70 s.", "r²SCAN single point with band energies, 3 runs (14 atoms, 48 k-points): from 14 s to 16 s (both of those: bands at 38 k-points) on 4 vCPUs (AMD EPYC), summing to 46 s.", "Together these used 22 vCPU-minutes."]}}